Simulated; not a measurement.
{"formula": "EuOsRhSi2", "space_group": "I-4m2", "property": "electric field gradients and quadrupole couplings", "method": {"name": "r²SCAN", "program": "dft", "known_error": "These runs use the DFT code's usual PAW data, as the ground state did."}, "notes": ["The gradients are for atoms at rest. Vzz is the tensor's principal value of largest size. A coupling is the size of eQVzz/h, for the isotope's tabulated quadrupole moment Q (Stone, IAEA, INDC(NDS)-0833, 2021).", "Spin–orbit coupling is left out, which can move the gradients at and beside Eu and Os. In our tests it moved some heavy elements' by next to nothing, and Bi's in Bi₂Se₃ by over half.", "We haven't compared a gradient at Eu with measurement, so the known error doesn't cover it.", "We haven't compared a gradient at Os with measurement, so the known error doesn't cover it.", "The gradients are those of the magnetic state, whose order, uneven filling of the orbitals or slight distortion can give a site a gradient or an asymmetry that the structure's symmetry forbids. Where it makes a site's atoms differ, the largest is given. An NQR line leaves out the hyperfine field of that order, which would split it.", "The remaining notes are on the crystal's structure and ground state.", "r²SCAN puts Eu's filled 4f levels too high, which narrows the gap of a compound of divalent Eu or closes it, and its volume can be 5% too small. It also binds trivalent Eu too weakly, by about 0.6 eV for each Eu atom beyond its usual error, in our test against measurement.", "r²SCAN can choose the wrong magnetic order in a metal."], "caution": "Some of these results are doubtful; see the notes after them.", "structure": {"cell": {"a": 4.153, "c": 10.015}, "sites": [["Eu", "2a", 0, 0, 0], ["Os", "2c", 0, 0.5, 0.25], ["Rh", "2d", 0, 0.5, 0.75], ["Si", "4e", 0, 0, 0.3666]], "relaxed_in": "r²SCAN", "starting_structure": "a guess, made by putting other elements into another crystal's structure, and relaxing or resizing it with learned potentials"}, "values": {"sites": {"Eu": {"Vzz_1e21_V_per_m2": -14.7, "asymmetry": 0.0, "isotope": "151Eu", "quadrupole_coupling_size_MHz": 322, "highest_NQR_line_MHz": 96.5}, "Os": {"Vzz_1e21_V_per_m2": 9.47, "asymmetry": 0.0, "Vzz_axis": "along c", "isotope": "189Os", "quadrupole_coupling_size_MHz": 197, "highest_NQR_line_MHz": 98.5}, "Rh": {"Vzz_1e21_V_per_m2": 4.58, "asymmetry": 0.0}, "Si": {"Vzz_1e21_V_per_m2": -2.61, "asymmetry": 0.92}}}, "ground_state": {"method": "r²SCAN", "program": "dft", "energy_above_hull_meV_per_atom": 0, "magnetic_order": "ferromagnetic"}, "notes_on_the_results": {"notes": ["By Löwdin's projections in the DFT code, Os's d orbitals hold 7.23 electrons, and dxy + dx²−y² − (dxz + dyz)/2 − dz² is −0.15, with z along the axis of Vzz. These counts move charge from anions to cations, so they compare only between sites with like neighbours, and to about 0.03 electron. A positive imbalance makes Vzz more positive, but uneven p orbitals, which aren't counted, often outweigh it.", "At Eu, Rh and Si, a coarser mesh of k-points may change the gradient by up to a quarter, or by 0.04 × 10²¹ V/m² where it is small.", "Where the asymmetry is near 1, Vzz's sign and axis say little."]}, "run_times": {"this_property": ["r²SCAN single point with electric field gradients (5 atoms, 4,608 k-points, spin-polarised): 1.9 min on 4 vCPUs (Intel Xeon).", "r²SCAN single point with electric field gradients on a coarser k-mesh as a check (5 atoms, 2,025 k-points, spin-polarised): 86 s on 4 vCPUs (Intel Xeon).", "r²SCAN single point (5 atoms, 12×12×12 k-mesh, spin-polarised): 2.0 min on 4 vCPUs (Intel Xeon).", "Together these used 21 vCPU-minutes."]}}